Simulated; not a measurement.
{"formula": "FeAl", "space_group": "P4/mmm", "property": "relaxed structure and ground state", "method": {"name": "B3LYP", "program": "dft", "in_general": "The crystal is relaxed with density functional theory in a plane-wave PAW code, using B3LYP, a hybrid functional that was fitted to molecules, with a fifth of exact exchange, with spin. DFT starts from a learned potential's guess (PET-MAD or PET-OMat) where that lies near the starting structure, and from the starting structure too where the guess goes far. A few collinear magnetic orders are tried wherever a moment survives, and the relaxation keeps the starting symmetry unless such an order lowers it. All this is at 0 K, for perfectly ordered crystals, without zero-point energy, spin–orbit coupling, a Hubbard U or long-range dispersion forces. Here r²SCAN relaxes each crystal first and searches its magnetic orders. B3LYP then relaxes it again on a coarser k-mesh, and its energy is corrected to the usual mesh by the change that r²SCAN shows between the two. In HSE06, where we tested it, that leaves an error of about 2 meV per atom in an insulator, and up to 20 in a metal. Where both functionals give a crystal no moments and a gap of over 0.15 eV, and r²SCAN shows that the coarser mesh displaces its structure, that is corrected in the same way.", "caveats": ["In a magnetic alloy or element, B3LYP has several states of the d orbitals, and one of lower symmetry may lie below this one. In our tests in HSE06 one did in four of eight such metals, by 0.04 to 0.21 eV per atom."]}, "notes": ["B3LYP began from r²SCAN's result, and ran on a coarser k-mesh. Its energy is corrected to the usual mesh by the change that r²SCAN shows between the two, which in a metal leaves it uncertain by 5 to 20 meV per atom."], "structure": {"cell": {"a": 3.169, "c": 2.705}, "sites": [["Fe", "1a", 0, 0, 0], ["Al", "1d", 0.5, 0.5, 0.5]], "relaxed_in": "B3LYP", "starting_structure": "a measured one from the Crystallography Open Database", "before_relaxation": {"space_group": "Pm-3m", "cell": {"a": 2.91}, "sites": [["Fe", "1a", 0, 0, 0], ["Al", "1b", 0.5, 0.5, 0.5]]}}, "values": {"volume_Å3_per_atom": 13.58, "density_g_per_cm3": 5.06, "formation_energy_eV_per_atom": -0.211, "band_gap_eV": 0.0, "magnetic_order": "antiferromagnetic", "net_spin_moment_μB_per_formula_unit": 0.0, "largest_atomic_spin_moment_μB": 2.66}, "measured": ["The calculation began from the structure of COD 1541193 (Makhlouf et al., Journal of Magnetism and Magnetic Materials 135, 257, 1994)."], "notes_on_the_results": {"notes": ["Relaxed FeAl: space group P4/mmm, 2 atoms in the primitive cell, 13.58 Å³ per atom, 5.06 g/cm³", "The crystal began in space group Pm-3m with 2 atoms in the primitive cell, and lost some of that symmetry.", "Neighbours: Fe has 8 Al at 2.62 Å and 2 Fe at 2.71 Å. Al has 8 Fe at 2.62 Å and 2 Al at 2.71 Å.", "Formation energy: −0.211 eV per atom, from ferromagnetic bcc Fe (space group Im-3m) and fcc Al (space group Fm-3m).", "Magnetism: antiferromagnetic, with no net moment. Spins are parallel out to 2.71 Å, and opposed in all of the Fe–Fe pairs at 3.17 Å and in all at 4.17 Å. The spins form alternating (110) layers, 2.2 Å apart. The moments within atomic spheres, whose radii are about 0.4 of each atom's shortest bond and so grow with it, are Fe ±2.66 μB. This order is the lowest that a search in r²SCAN found from 14 collinear starts. In r²SCAN itself, the best order with opposed spins lies 179 meV per Fe below parallel spins.", "A second start, with a U on the open shells, didn't converge in at least one of the states that were compared. So a lower state may have been missed, which can lie 0.2 eV per atom below this one. In a magnetic alloy or element, B3LYP has several states of the d orbitals, and one of lower symmetry may lie below this one. In our tests in HSE06 one did in four of eight such metals, by 0.04 to 0.21 eV per atom.", "r²SCAN had relaxed the crystal to 12.63 Å³ per atom.", "Band gap (B3LYP): none, so it is a metal."]}, "run_times": {"this_calculation": ["r²SCAN single point, 23 runs: from 2 s (2 atoms, 2,916 k-points, light settings) to 49 s (8 atoms, 864 k-points, spin-polarised, light settings) on 4 vCPUs, summing to 3.1 min.", "r²SCAN relaxation, 5 runs (spin-polarised): from 33 s (2 atoms, 4,000 k-points, 4 steps) to 46 s (2 atoms, 9,826 k-points, 2 steps) on 4 vCPUs, summing to 3.1 min.", "r²SCAN relaxation (4 atoms, 4,056 k-points, spin-polarised, 6 steps): 38 s on 16 vCPUs (AMD EPYC).", "B3LYP single point, 4 runs (spin-polarised): from 39 s (2 atoms, 2,048 k-points) to 2.2 min (4 atoms, 1,024 k-points) on 16 vCPUs (AMD EPYC), summing to 5.8 min.", "B3LYP single point, with its SCF unconverged, 4 runs (2 atoms, 2,048 k-points, spin-polarised): 5 to 11 s each on 16 vCPUs (AMD EPYC), summing to 33 s.", "B3LYP relaxation, 2 runs (spin-polarised): 2.8 min (2 atoms, 2,048 k-points, 4 steps) and 17 min (4 atoms, 1,024 k-points, 6 steps) on 16 vCPUs (AMD EPYC).", "Together these used 7.5 vCPU-hours."]}}